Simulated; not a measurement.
{"formula": "Nb3Al", "space_group": "Pm-3n", "property": "relaxed structure and ground state", "method": {"name": "BLYP", "program": "dft", "in_general": "The crystal is relaxed with density functional theory in a plane-wave PAW code, using BLYP, a GGA functional, with spin. DFT starts from a learned potential's guess (PET-MAD or PET-OMat) where that lies near the starting structure, and from the starting structure too where the guess goes far. A few collinear magnetic orders are tried wherever a moment survives, and the relaxation keeps the starting symmetry unless such an order lowers it. All this is at 0 K, for perfectly ordered crystals, without zero-point energy, spin–orbit coupling, a Hubbard U or long-range dispersion forces."}, "structure": {"cell": {"a": 5.259}, "sites": [["Nb", "6c", 0.25, 0, 0.5], ["Al", "2a", 0, 0, 0]], "relaxed_in": "BLYP", "starting_structure": "a calculated one from the Materials Project", "before_relaxation": {"space_group": "Pm-3n", "cell": {"a": 5.207}, "sites": [["Nb", "6c", 0.25, 0, 0.5], ["Al", "2a", 0, 0, 0]]}}, "values": {"volume_Å3_per_atom": 18.18, "density_g_per_cm3": 6.98, "formation_energy_eV_per_atom": -0.174, "band_gap_eV": 0.0, "magnetic_order": "none"}, "notes_on_the_results": {"notes": ["Relaxed Nb₃Al: space group Pm-3n, 8 atoms in the primitive cell, 18.18 Å³ per atom, 6.98 g/cm³", "Neighbours: Nb has 10 Nb (2 at 2.63 and 8 at 3.22 Å) and 4 Al at 2.94 Å. Al has 12 Nb at 2.94 Å [icosahedron].", "Formation energy: −0.174 eV per atom, from bcc Nb (space group Im-3m) and fcc Al (space group Fm-3m).", "Magnetism: no moments. No lower state came from starting with parallel or opposed spins.", "Band gap (BLYP): none, so it is a metal. The density of states at the Fermi level, averaged over about 0.1 eV, is 1.82 per eV per atom."]}, "run_times": {"this_calculation": ["BLYP single point, 11 runs: from 6 s (8 atoms, 54 k-points, spin-polarised) to 27 s (16 atoms, 128 k-points, spin-polarised, light settings) on 4 vCPUs, summing to 2.2 min.", "BLYP relaxation (8 atoms, 7×7×7 k-mesh, 5 steps): 9 s on 4 vCPUs (Intel Xeon).", "BLYP single point with band energies, 2 runs (8 atoms, 500 k-points, bands at 78 k-points): 9 to 11 s each on 4 vCPUs (AMD EPYC).", "Together these used 11 vCPU-minutes."]}}